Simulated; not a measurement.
{"formula": "Tl2ScPaSe4", "space_group": "P2/m", "property": "electric field gradients and quadrupole couplings", "method": {"name": "r²SCAN+rVV10", "program": "dft", "known_error": "In our tests on 74 crystals, none a known magnet or with a U, 83 quadrupole couplings lay typically 10% from the measured ones, but small ones can be far off, and in four salts with nearly degenerate d orbitals Fe's Mössbauer splittings were mostly 1.6 to 3 times too large."}, "notes": ["The gradients are for atoms at rest. Vzz is the tensor's principal value of largest size. A coupling is the size of eQVzz/h, for the isotope's tabulated quadrupole moment Q (Stone, IAEA, INDC(NDS)-0833, 2021). A site's number counts its element's sites in the structure's order.", "Spin–orbit coupling is left out, which can move the gradients at and beside Tl and Pa. In our tests it moved some heavy elements' by next to nothing, and Bi's in Bi₂Se₃ by over half.", "At Tl1, Tl2, Se1 and Se2, a coarser mesh of k-points may change the gradient by up to a quarter, or by 0.04 × 10²¹ V/m² where it is small.", "We haven't compared a gradient at Tl1 and Tl2 with measurement, so the known error doesn't cover it.", "The gradients are those of the magnetic state, whose order, uneven filling of the orbitals or slight distortion can give a site a gradient or an asymmetry that the structure's symmetry forbids. Where it makes a site's atoms differ, the largest is given. An NQR line leaves out the hyperfine field of that order, which would split it.", "The remaining notes are on the crystal's structure and ground state.", "Few compounds of Pa have been made, so a missing competing phase is likelier than usual.", "A partly filled 5f shell has several states in r²SCAN, and a calculation can end in one that is up to 0.1 eV per atom above the lowest, with another gap and another ranking of the magnetic orders.", "r²SCAN puts the filled 5f levels of protactinium too high and the empty ones too low, which can close a gap, and then makes its magnetic order unreliable.", "r²SCAN+rVV10 can give a metal moments that are too large, or that the real one lacks, and can choose the wrong order."], "caution": "Some of these results are doubtful; see the notes after them.", "structure": {"cell": {"a": 7.018, "b": 3.958, "c": 8.184, "beta": 105.33}, "sites": [["Tl", "1a", 0, 0, 0], ["Tl", "1e", 0.5, 0.5, 0], ["Sc", "1f", 0, 0.5, 0.5], ["Pa", "1g", 0.5, 0, 0.5], ["Se", "2m", 0.2192, 0, 0.6967], ["Se", "2n", 0.2503, 0.5, 0.29]], "relaxed_in": "r²SCAN+rVV10", "starting_structure": "a calculated one from the Alexandria database"}, "values": {"sites": {"Tl1": {"Vzz_1e21_V_per_m2": -6.24, "asymmetry": 0.28}, "Tl2": {"Vzz_1e21_V_per_m2": -1.8, "asymmetry": 0.94}, "Sc": {"Vzz_1e21_V_per_m2": 0.23, "asymmetry": 0.87, "Vzz_axis": "along b", "isotope": "45Sc", "quadrupole_coupling_size_MHz": 1.24, "highest_NQR_line_MHz": 0.245}, "Pa": {"Vzz_1e21_V_per_m2": null}, "Se1": {"Vzz_1e21_V_per_m2": -4.56, "asymmetry": 0.98}, "Se2": {"Vzz_1e21_V_per_m2": 5.54, "asymmetry": 0.49}}}, "ground_state": {"method": "r²SCAN+rVV10", "program": "dft", "energy_above_hull_meV_per_atom": 68, "magnetic_order": "ferromagnetic", "kind_of_order_is_decided_in_this_method": false}, "notes_on_the_results": {"notes": ["In 10²¹ V/m², Vzz comes out as +9.79 (asymmetry 0.08) at Pa. That isn't given as a value, since the f shell may be partly filled, and this calculation can't be relied on for which of its orbitals are filled.", "Where the asymmetry is near 1, Vzz's sign and axis say little.", "The remaining notes are on the crystal's structure and ground state.", "The ground state's moments on protactinium are the spins alone, without the orbital moments that spin–orbit coupling brings. The real moments on protactinium, and their order, may be quite different, or they may vanish.", "The magnetic order is undecided, since the lowest states are too close to rank with confidence.", "Spin–orbit coupling takes the ground state's density of states at the Fermi level from 0.42 to 0.53 per eV per atom."]}, "run_times": {"this_property": ["r²SCAN+rVV10 single point with electric field gradients, 2 runs (8 atoms, spin-polarised): 3.1 min (864 k-points) and 3.2 min (1,800 k-points) on 16 vCPUs (Intel Xeon)."]}}